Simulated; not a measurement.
{"formula": "SrLaNiRuO6", "space_group": "Pc", "property": "electric field gradients and quadrupole couplings", "method": {"name": "r²SCAN+U (U = 2.4 eV on Ni)", "program": "our DFT code", "known_error": "In our tests on 74 crystals, none a known magnet or with a U, 83 quadrupole couplings lay typically 10% from the measured ones, but small ones can be far off, and in four salts with nearly degenerate d orbitals Fe's Mössbauer splittings were mostly 1.6 to 3 times too large."}, "notes": ["The gradients are for atoms at rest. Vzz is the tensor's principal value of largest size. A coupling is the size of eQVzz/h, for the isotope's tabulated quadrupole moment Q (Stone, IAEA, INDC(NDS)-0833, 2021). A site's number counts its element's sites in the structure's order.", "The gradient at Ni is less sure than the known error says. In our repeats of gradients over 0.3 × 10²¹ V/m² that passed our other checks, our DFT code's and VASP's sizes differed by over a quarter at 17 of 48 sites of Ni and 12 of 44 of Ir, against 4% of all others.", "The gradients are those of the magnetic state, whose order, uneven filling of the orbitals or slight distortion can give a site a gradient or an asymmetry that the structure's symmetry forbids. Where it makes a site's atoms differ, the largest is given. An NQR line leaves out the hyperfine field of that order, which would split it.", "The remaining notes are on the crystal's structure and ground state.", "r²SCAN+U can choose the wrong magnetic order, or give one to a crystal that really has none."], "caution": "Some of these results are doubtful; see the notes after them.", "structure": {"cell": {"a": 5.558, "b": 5.57, "c": 9.639, "beta": 125.3}, "sites": [["Sr", "2a", 0, 0.2232, 0], ["La", "2a", 0.488, 0.2863, 0.4989], ["Ni", "2a", 0.2438, 0.2465, 0.7498], ["Ru", "2a", 0.7447, 0.2473, 0.2499], ["O", "2a", 0.0657, 0.044, 0.2889], ["O", "2a", 0.4433, 0.4654, 0.2195], ["O", "2a", 0.5051, 0.0336, 0.7123], ["O", "2a", 0.56, 0.2624, 0.0064], ["O", "2a", 0.9174, 0.2407, 0.494], ["O", "2a", 0.9932, 0.478, 0.7823]], "relaxed_in": "r²SCAN+U (U = 2.4 eV on Ni)", "starting_structure": "a calculated one from the Materials Project"}, "values": {"sites": {"Sr": {"Vzz_1e21_V_per_m2": -3.92, "asymmetry": 0.73, "isotope": "87Sr", "quadrupole_coupling_size_MHz": 28.9, "highest_NQR_line_MHz": 4.61}, "La": {"Vzz_1e21_V_per_m2": -9.95, "asymmetry": 0.76, "Vzz_axis": "at 46° to its shortest bond (to O)", "isotope": "139La", "quadrupole_coupling_size_MHz": 49.6, "highest_NQR_line_MHz": 9.96}, "Ni": {"Vzz_1e21_V_per_m2": -0.24, "asymmetry": 0.58, "isotope": "61Ni", "quadrupole_coupling_size_MHz": 0.933, "highest_NQR_line_MHz": 0.492}, "Ru": {"Vzz_1e21_V_per_m2": -0.69, "asymmetry": 1.0, "isotope": "101Ru", "quadrupole_coupling_size_MHz": 7.73, "highest_NQR_line_MHz": 2.04}, "O1": {"Vzz_1e21_V_per_m2": 7.52, "asymmetry": 0.18, "isotope": "17O", "quadrupole_coupling_size_MHz": 4.65, "highest_NQR_line_MHz": 1.39}, "O2": {"Vzz_1e21_V_per_m2": 7.73, "asymmetry": 0.37, "isotope": "17O", "quadrupole_coupling_size_MHz": 4.78, "highest_NQR_line_MHz": 1.4}, "O3": {"Vzz_1e21_V_per_m2": 7.35, "asymmetry": 0.2, "isotope": "17O", "quadrupole_coupling_size_MHz": 4.55, "highest_NQR_line_MHz": 1.35}, "O4": {"Vzz_1e21_V_per_m2": 7.87, "asymmetry": 0.32, "isotope": "17O", "quadrupole_coupling_size_MHz": 4.87, "highest_NQR_line_MHz": 1.43}, "O5": {"Vzz_1e21_V_per_m2": 7.51, "asymmetry": 0.15, "isotope": "17O", "quadrupole_coupling_size_MHz": 4.65, "highest_NQR_line_MHz": 1.39}, "O6": {"Vzz_1e21_V_per_m2": 7.94, "asymmetry": 0.36, "isotope": "17O", "quadrupole_coupling_size_MHz": 4.92, "highest_NQR_line_MHz": 1.44}}}, "ground_state": {"method": "r²SCAN+U", "program": "our DFT code", "energy_above_hull_meV_per_atom": 0, "magnetic_order": "antiferromagnetic"}, "notes_on_the_results": {"notes": ["Where the asymmetry is near 1, Vzz's sign and axis say little.", "The remaining notes are on the crystal's structure and ground state.", "The crystal has moments on Ru, which has no U, and in our tests on such compounds the gap in r²SCAN+U was typically a third of HSE06's.", "The ground state leaves out spin–orbit coupling, which is strong on Ru, and can change or remove the moments, and with them the order and any gap."]}, "run_times": {"this_property": ["Our DFT code, r²SCAN+U single point with electric field gradients (40 atoms, 80 k-points, spin-polarised): 1.8 min on 16 vCPUs (AMD EPYC)."]}}